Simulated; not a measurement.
{"formula": "NaMgSb", "space_group": "P4/nmm", "property": "spin–orbit splittings at the band edges", "method": {"name": "r²SCAN with spin–orbit coupling", "program": "dft", "known_error": "In our tests on 11 semiconductors with no atom heavier than tellurium, r²SCAN's split-off energies were typically 5% under the measured ones (in Carrier and Wei, arXiv:cond-mat/0403409), while its gaps are usually too narrow, and its spin splittings have had only one test against measurement (Sakano et al., arXiv:1205.3005)."}, "notes": ["The bands, and so the gap, were made self-consistent with spin–orbit coupling, with no atom moved.", "The crystal has an inversion, which with time reversal keeps every level twofold, so no band's spins are split.", "Coordinates of k are in the reciprocal axes of the conventional cell.", "The remaining notes are on the crystal's structure and ground state.", "The gap in r²SCAN+rVV10 is typically 20 to 30% too narrow, by our tests.", "With spin–orbit coupling a gap in r²SCAN+rVV10 is usually too narrow, so it needn't be nearer the real one than the gap without."], "structure": {"origin_choice": 2, "cell": {"a": 4.624, "c": 7.598}, "sites": [["Na", "2c", 0.25, 0.25, 0.3586], ["Mg", "2a", 0.75, 0.25, 0], ["Sb", "2c", 0.25, 0.25, 0.7736]], "relaxed_in": "r²SCAN+rVV10", "starting_structure": "a measured one from the Crystallography Open Database"}, "values": {"r²SCAN_gap_without_the_coupling_eV": 1.49, "r²SCAN_gap_with_the_coupling_eV": 1.3, "valence_top_at": "Γ", "conduction_bottom_at": "near k = (0.44, 0.44, 0)", "valence_spin_splitting_meV": 0, "valence_spin_splitting_coefficient_α_eV_Å": 0, "conduction_spin_splitting_meV": 0, "conduction_spin_splitting_coefficient_α_eV_Å": 0}, "ground_state": {"method": "r²SCAN+rVV10", "program": "dft", "energy_above_hull_meV_per_atom": 0, "magnetic_order": "none"}, "notes_on_the_results": {"notes": ["Without the coupling, neither edge is a threefold level that lies clear of the other bands, so no split-off energy is given."]}, "run_times": {"this_property": ["r²SCAN single point, 2 runs (6 atoms): 4 s (75 k-points) and 7 s (256 k-points) on 4 vCPUs (AMD EPYC).", "r²SCAN single point with band energies, 4 runs (6 atoms, 75 k-points): from 5 s (bands at 23 k-points) to 7 s (bands at 33 k-points) on 4 vCPUs (AMD EPYC), summing to 24 s.", "r²SCAN+SOC single point with band energies (6 atoms, 75 k-points, with a search for the band edges over many further k-points): 5 s on 16 vCPUs (AMD EPYC).", "Together these used 3.7 vCPU-minutes."]}}